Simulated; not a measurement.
{"material": "amorphous C₂₉N₂₅H₂₃Si₂₃ at 2.001 g/cm³", "nominal_atomic_percent": {"C": 29.0, "H": 23.0, "N": 25.0, "Si": 23.0}, "how_its_cells_were_made": "Learned potentials (NEPs) cooled 6 melts of about 119 atoms (starting temperature 3400 to 4000 K) at 7.4 to 35 K/ps, at the stated density. Of several coolings of each, the amorphous one of lowest energy was annealed by the learned potential PET-MAD. The amorphous ones were 6 from NEP89. VASP, in r²SCAN+rVV10 without spin, then relaxed each glass's atoms at 0 K. Springs hindered gas molecules from forming while it was hot. The density is an input. So fast a quench leaves far more dangling bonds than a real film has, and the composition may really crystallise or unmix.", "cells": 5, "density": {"method": "It's an input.", "g_per_cm3": 2.0}, "pressure": {"method": "The static pressure at that density, in r²SCAN+rVV10 by our DFT code.", "known_error": "It was within 1.5 GPa of VASP's in 19 films. It depends on the quench, and isn't a prediction of a deposited film's stress.", "gpa": -2.0}, "thermal_conductivity": {"method": "Calculated by the harmonic theory of Allen and Feldman, in r²SCAN+rVV10 without spin, by our plane-wave PAW DFT code. That relaxed each cell's atoms again at its volume, to 0.003 eV/Å, and found its force constants by perturbation theory, at 500 eV and the k-point (¼, ¼, ¼). They were interpolated to 4×4×4 wavevectors, with the long-ranged forces of the Born charges. Those forces are left out in cells 1, 3, 4 and 5, where the filled and empty levels at that k-point, which may be a defect's, lie within 0.5 eV, and the levels there are smeared by 0.05 eV. A mode's diffusivity sums its couplings to the others by the heat flux, and we gave that sum's delta function a Gaussian's standard deviation of 1.8 to 1.9 meV, which is four spacings of the lower half of the modes. The modes have Bose–Einstein statistics, and the structure is frozen at every temperature. Anharmonicity, the long free paths of sound waves, any electrons' heat and a film's interfaces are left out.", "known_error": "It failed its check, and can read far too low. For 17 films of silicon nitride, silicon and carbon at room temperature, it gave a median 0.7 of the measured value, and 0.4 to 1.0 for eight in ten. It told them apart no better than one constant does. Hydrogenated silicon came out at a third of the measured value, and a bulk diamond-like carbon at under a tenth. Three carbon films read 0.8 to 1.5 at room temperature, and 0.4 to 0.9 at 100 K.", "numerical_tests": "In tests on ten networks' cells, more k-points moved the value at 300 K by 1% or less, and the Born charges' forces by up to 3%. Twice the atoms raised silicon's by 11%. VASP's force constants, with our own sum, agreed within about 1% in one cell.", "cautions": ["Some of these results are doubtful; see the notes after them."], "at_300_k_w_per_m_k": 0.769, "its_standard_error_over_the_cells": 0.02, "by_cell_at_300_k_w_per_m_k": {"1": 0.773, "2": 0.83, "3": 0.786, "4": 0.718, "5": 0.737}, "thermal_diffusivity_at_300_k_mm2_per_s": 0.446, "by_temperature_w_per_m_k": {"100 K": 0.325, "150 K": 0.491, "200 K": 0.615, "250 K": 0.704, "300 K": 0.769, "400 K": 0.853, "500 K": 0.901, "600 K": 0.931}, "notes_on_the_results": {"cautions": ["In cell 2, halving or doubling the Gaussian changes the value at 100 K by 12%."]}}, "minimum_thermal_conductivity": {"method": "Cahill and Pohl's formula, for comparison, with the speeds of sound from Voigt's averages of VASP's r²SCAN+rVV10 elastic constants. For those a learned potential proposed how the ions follow a strain.", "known_error": "For 17 films, the value at 300 K was a median 0.75 of the measured one, and 0.55 to 1.5 for eight in ten. It told them apart no better than one constant does.", "longitudinal_and_transverse_speeds_km_per_s": [7.83, 4.56], "at_300_k_w_per_m_k": 1.4, "at_high_temperature_w_per_m_k": 1.9}, "thermodynamics": {"method": "Our harmonic sums over the same r²SCAN+rVV10 modes of our DFT code, at constant volume.", "known_error": "They weren't checked against measurements. They leave out anharmonicity, expansion, the glass transition and the configurational entropy.", "heat_capacity_j_per_g_k": {"100 K": 0.238, "150 K": 0.415, "200 K": 0.581, "250 K": 0.731, "300 K": 0.862, "400 K": 1.07, "500 K": 1.22, "600 K": 1.33}, "vibrational_entropy_at_300_k_j_per_k_and_mole_of_atoms": 9.49, "zero_point_energy_mev_per_atom": 160.0}, "vibrations": {"method": "Our sums over the same harmonic r²SCAN+rVV10 modes and Allen–Feldman diffusivities of our DFT code, with the cells pooled. A participation ratio is 1 where all atoms share a mode's energy equally.", "known_error": "They weren't checked against measurements. In four cells of various glasses, VASP's wavenumbers agreed within about 5 cm⁻¹ (root mean square). So small a cell describes the lowest band poorly, and overstates a localised mode's participation ratio.", "columns": ["per cent of the modes", "their mean diffusivity in mm²/s", "per cent of the conductivity at 300 K", "their mean participation ratio at Γ", "per cent of the infrared intensity at Γ, by the Born charges of cell 2"], "by_wavenumber_per_cm": {"0 to 200": [9.7, 0.771, 34.3, 0.31, 0.3], "200 to 400": [19.1, 0.538, 41.2, 0.41, 2.8], "400 to 600": [15.7, 0.348, 16.8, 0.34, 12.8], "600 to 800": [15.5, 0.174, 5.6, 0.24, 15.8], "800 to 1000": [13.9, 0.105, 1.8, 0.14, 40.2], "1000 to 1200": [7.5, 0.033, 0.2, 0.06, 9.3], "1200 to 1400": [5.3, 0.009, 0.0, 0.04, 0.8], "1400 to 1600": [3.8, 0.006, 0.0, 0.03, 2.0], "1600 to 1800": [1.1, 0.004, 0.0, 0.03, 5.2], "1800 to 2000": [0.1, 0.001, 0.0, 0.02, 0.0], "2000 to 2200": [0.6, 0.001, 0.0, 0.01, 0.3], "2200 to 2400": [0.3, 0.004, 0.0, 0.01, 2.9], "2600 to 2800": [0.1, 0.025, 0.0, 0.01, 4.2], "2800 to 3000": [0.8, 0.0, 0.0, 0.01, 0.1], "3000 to 3200": [5.2, 0.002, 0.0, 0.02, 0.7], "3200 to 3400": [0.4, 0.001, 0.0, 0.01, 1.7], "3400 to 3600": [0.8, 0.0, 0.0, 0.01, 0.8]}}, "notes_on_the_results": {"remarks": ["One melt gave no relaxation. The relaxation stalled."]}, "run_times": ["r²SCAN+rVV10 relaxation, perturbation theory and Allen–Feldman sums in our DFT code, 4 runs (117 to 121 atoms): 563 to 743 s each on 16 vCPUs (AMD EPYC).", "r²SCAN+rVV10 relaxation, perturbation theory with a field and Allen–Feldman sums in our DFT code (117 atoms): 598 s on 16 vCPUs (AMD EPYC)."]}